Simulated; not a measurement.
{"formula": "Rb3Tb3NpS8", "space_group": "R-3m", "property": "Bader charges", "method": {"name": "r²SCAN+rVV10, with Bader's analysis of the density", "program": "our DFT code", "known_error": "In our tests on ten compounds of lanthanides with 4f in the core, our DFT code's charge on the lanthanide was 0.03 to 0.08 e higher than VASP's, and no other element's differed by more."}, "notes": ["Sites are numbered by element in the order of the structure's list, and are given only where an element's atoms differ by 0.05 e or more.", "A Bader charge is not an oxidation state: in a salt it's usually smaller, and in an alloy it also counts how the atoms share the space.", "Our own script averages the atoms' charges, and gives any maximum of the density on a bond between two like atoms of a non-metal or metalloid to those atoms.", "The values leave out spin–orbit coupling.", "The remaining notes are on the crystal's structure and ground state.", "Tb is calculated as trivalent, with its 4f electrons held in the core, so their moment and levels are left out. Its PAW file is pslibrary's, regenerated with an added f projector that was set by agreement with VASP.", "A partly filled 5f shell has several states in r²SCAN, and a calculation can end in one that is up to 0.1 eV per atom above the lowest, with another gap and another ranking of the magnetic orders.", "The ground state's moments on neptunium are the spins alone, without the orbital moments that spin–orbit coupling brings. The real moments on neptunium, and their order, may be quite different, or they may vanish.", "r²SCAN puts the filled 5f levels of neptunium too high and the empty ones too low, so the real gap may be much wider than r²SCAN's.", "The ground state's values with spin–orbit coupling are our DFT code's without it, plus the changes that VASP finds in r²SCAN, since our DFT code can't add it with our PAW files that hold 4f electrons in the core.", "r²SCAN+rVV10 can choose the wrong magnetic order, or give one to a crystal that really has none."], "caution": "The crystal's structure or ground state is in some doubt; see the notes after the results.", "values": {"mean_charges_e": {"Rb": 0.82, "Tb": 1.96, "Np": 2.05, "S": -1.3}, "charges_of_unlike_sites_e": {"S1": -1.37, "S2": -1.27}, "mean_basin_volumes_Å3": {"Rb": 28.0, "Tb": 16.2, "Np": 19.1, "S": 33.3}}, "structure": {"cell": {"a": 8.039, "c": 23.197}, "sites": [["Rb", "9d", 0.5, 0, 0.5], ["Tb", "9e", 0.5, 0, 0], ["Np", "3a", 0, 0, 0], ["S", "6c", 0, 0, 0.2692], ["S", "18h", 0.1638, 0.8362, 0.0635]], "relaxed_in": "r²SCAN+rVV10", "starting_structure": "a calculated one from the Alexandria database"}, "ground_state": {"method": "r²SCAN+rVV10", "program": "our DFT code", "energy_above_hull_meV_per_atom": 20, "magnetic_order_without_4f_moments": "antiferromagnetic"}, "notes_on_the_results": {"notes": ["The basins leave out 3% of the cell, where the density is under 0.001 electrons per bohr³.", "The remaining notes are on the crystal's structure and ground state.", "The spins lie 8.0 Å or more apart and hardly couple, so they would be paramagnetic at all but the lowest temperatures.", "The ground state's band edges weren't searched for again with spin–orbit coupling, so its gap with that may be too wide."]}, "run_times": {"this_property": ["Our DFT code, r²SCAN+rVV10 single point with Bader charges (30 atoms, 54 k-points, spin-polarised): 2.0 min on 16 vCPUs (Intel Xeon)."]}}